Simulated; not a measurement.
{"formula": "Mg3Fe3(AsO4)4", "space_group": "P2_1/c", "property": "orbital make-up of the electronic states", "method": {"name": "r²SCAN+U (U = 2.5 eV on Fe), with Löwdin's projections of the states", "program": "our DFT code", "known_error": "In our tests on eleven compounds of Cr to Ni, VASP's U, which acts on other orbitals than our DFT code's, gave the d states 1 to 9 points more of the valence edge, in one made the lowest empty state another band's, and moved the d states' centre up by up to 0.4 eV and the anion's p down by up to 0.6 in the five where those were compared, while another choice of orbitals often changes a share by 10 to 60% of itself."}, "notes": ["Our DFT code projects the states on free atoms' orbitals, made orthogonal by Löwdin's method, and our own script averages over energy, so counts and shares are approximate.", "A shell's centre is the mean energy of the middle 80% of its filled states, over all its element's atoms, and its marks are the means around their 10% and 90% points. Its count includes its share of the bonds, so a formally empty shell has one too.", "What a shell has below the lowest energy that is counted, as in the 2s bands of N, O and F, is left out, so its count can be short.", "Energies are from the valence-band top, and states are counted down to −12 eV, or −17 for As 4s. A shell may have gaps between its marks, so its centre is a mean and needn't be a level. Weight in a distant band can pull a mark far out, and the centre too.", "The U lowers the filled states of the shell that it acts on and raises the empty ones, so these figures depend on its size.", "The shares of the highest filled and the lowest empty state are means over any states that are degenerate with them. Those within 0.3 eV can differ, since a flatter band nearby can outweigh that state.", "The remaining notes are on the crystal's structure and ground state.", "In our tests on oxides, the gap in r²SCAN with a U missed measured ones by 0.5 eV on average, and was about as often too wide as too narrow.", "r²SCAN+U can choose the wrong magnetic order, or give one to a crystal that really has none."], "caution": "Some of these results are doubtful; see the notes after them.", "values": {"filled_shells": {"Fe 3d": {"electrons_per_atom": 6.2, "centre_eV": -3.61, "lower_mark_eV": -6.3, "upper_mark_eV": -0.5}, "As 4s": {"electrons_per_atom": 0.5, "centre_eV": -10.11, "lower_mark_eV": -10.6, "upper_mark_eV": -8.5}, "As 4p": {"electrons_per_atom": 1.2, "centre_eV": -6.35, "lower_mark_eV": -7.5, "upper_mark_eV": -3.8}, "O 2p": {"electrons_per_atom": 5.1, "centre_eV": -4.18, "lower_mark_eV": -7.5, "upper_mark_eV": -2.1}}, "shares_within_0.3_eV_of_the_valence_band_top_percent": {"Fe 3d": 88, "O 2p": 10, "the rest": 1}, "shares_within_0.3_eV_of_the_conduction_band_bottom_percent": {"As 4s": 16, "O 2p": 13, "Fe 3d": 11, "As 4p": 1, "the rest": 59}, "shares_of_the_highest_filled_state_percent": {"Fe 3d": 88, "O 2p": 10, "the rest": 1}, "shares_of_the_lowest_empty_state_percent": {"As 4s": 17, "O 2p": 12, "Fe 3d": 2, "the rest": 69}}, "structure": {"cell": {"a": 8.408, "b": 5.136, "c": 16.057, "beta": 110.95}, "sites": [["Mg", "2a", 0, 0, 0], ["Mg", "4e", 0.3179, 0.0562, 0.2895], ["Fe", "2d", 0.5, 0, 0.5], ["Fe", "4e", 0.1994, 0.5189, 0.3747], ["As", "4e", 0.0395, 0.0123, 0.6486], ["As", "4e", 0.4154, 0.508, 0.6049], ["O", "4e", 0.0127, 0.6901, 0.6251], ["O", "4e", 0.0859, 0.1829, 0.5734], ["O", "4e", 0.1519, 0.6049, 0.8424], ["O", "4e", 0.1908, 0.092, 0.7487], ["O", "4e", 0.2479, 0.5708, 0.5122], ["O", "4e", 0.3947, 0.5918, 0.6995], ["O", "4e", 0.427, 0.2154, 0.9048], ["O", "4e", 0.4927, 0.7121, 0.893]], "relaxed_in": "r²SCAN+U (U = 2.5 eV on Fe)", "starting_structure": "a calculated one from the Materials Project"}, "ground_state": {"method": "r²SCAN+U", "program": "our DFT code", "energy_above_hull_meV_per_atom": 51, "magnetic_order": "antiferromagnetic"}, "notes_on_the_results": {"notes": ["The rest of the states lies in shells that aren't named, such as most elements' outer s, or in no orbital, as between the atoms. At the conduction-band bottom it is so large that the named shells are a poor description. Most metals' empty p shells aren't projected on, so their neighbours' counts and shares take in part of that weight.", "The remaining notes are on the crystal's structure and ground state.", "The electrons with a U may settle in several states, and this is the lowest that a search found in this cell."]}, "run_times": {"this_property": ["Our DFT code, r²SCAN+U single point with density of states (104 atoms, 3×3×3 k-mesh, 168-point k-mesh for the density of states, spin-polarised): 48 min on 16 vCPUs (AMD EPYC)."]}}